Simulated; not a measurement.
{"formula": "Ba3Cu3Sc4O12", "space_group": "I4/mcm", "property": "electric field gradients and quadrupole couplings", "method": {"name": "r²SCAN+U (U = 3 eV on Cu)", "program": "dft", "known_error": "In our tests on 74 crystals, none a known magnet or with a U, 83 quadrupole couplings lay typically 10% from the measured ones, but small ones can be far off, and in four salts with nearly degenerate d orbitals Fe's Mössbauer splittings were mostly 1.6 to 3 times too large."}, "notes": ["The gradients are for atoms at rest. Vzz is the tensor's principal value of largest size. A coupling is the size of eQVzz/h, for the isotope's tabulated quadrupole moment Q (Stone, IAEA, INDC(NDS)-0833, 2021). A site's number counts its element's sites in the structure's order.", "The gradients are those of the magnetic state, whose order, uneven filling of the orbitals or slight distortion can give a site a gradient or an asymmetry that the structure's symmetry forbids. Where it makes a site's atoms differ, the largest is given. An NQR line leaves out the hyperfine field of that order, which would split it.", "The remaining notes are on the crystal's structure and ground state.", "In our tests on ten oxides and oxychlorides of divalent Cu, the gap in r²SCAN with a U missed measured ones by 0.4 eV on average, and was from 1.0 too narrow to 0.4 too wide.", "r²SCAN+U can choose the wrong magnetic order, or give one to a crystal that really has none."], "caution": "The crystal's structure or ground state is in some doubt; see the notes after the results.", "values": {"sites": {"Ba1": {"Vzz_1e21_V_per_m2": -4.35, "asymmetry": 0.0, "isotope": "137Ba", "quadrupole_coupling_size_MHz": 24.8, "highest_NQR_line_MHz": 12.4}, "Ba2": {"Vzz_1e21_V_per_m2": -6.37, "asymmetry": 0.48, "isotope": "137Ba", "quadrupole_coupling_size_MHz": 36.3, "highest_NQR_line_MHz": 18.8}, "Cu1": {"Vzz_1e21_V_per_m2": -2.9, "asymmetry": 0.0, "Vzz_axis": "along c", "isotope": "63Cu", "quadrupole_coupling_size_MHz": 15.4, "highest_NQR_line_MHz": 7.71}, "Cu2": {"Vzz_1e21_V_per_m2": -2.16, "asymmetry": 0.16, "Vzz_axis": "at right angles to c", "isotope": "63Cu", "quadrupole_coupling_size_MHz": 11.5, "highest_NQR_line_MHz": 5.77}, "Sc": {"Vzz_1e21_V_per_m2": 0.95, "asymmetry": 0.69, "isotope": "45Sc", "quadrupole_coupling_size_MHz": 5.04, "highest_NQR_line_MHz": 1.03}, "O1": {"Vzz_1e21_V_per_m2": -1.85, "asymmetry": 0.17, "isotope": "17O", "quadrupole_coupling_size_MHz": 1.14, "highest_NQR_line_MHz": 0.341}, "O2": {"Vzz_1e21_V_per_m2": 5.82, "asymmetry": 0.13, "isotope": "17O", "quadrupole_coupling_size_MHz": 3.6, "highest_NQR_line_MHz": 1.08}, "O3": {"Vzz_1e21_V_per_m2": -6.27, "asymmetry": 0.2, "isotope": "17O", "quadrupole_coupling_size_MHz": 3.88, "highest_NQR_line_MHz": 1.15}}}, "structure": {"cell": {"a": 11.918, "c": 8.382}, "sites": [["Ba", "4c", 0, 0, 0], ["Ba", "8h", 0.2228, 0.7228, 0], ["Cu", "4b", 0, 0.5, 0.25], ["Cu", "8h", 0.3953, 0.8953, 0], ["Sc", "16j", 0.2415, 0, 0.25], ["O", "16i", 0.1277, 0.1277, 0.25], ["O", "16k", 0.002, 0.2638, 0], ["O", "16l", 0.1157, 0.6157, 0.2687]], "relaxed_in": "r²SCAN+U (U = 3 eV on Cu)", "starting_structure": "a calculated one from the Materials Project"}, "ground_state": {"method": "r²SCAN+U", "program": "dft", "energy_above_hull_meV_per_atom": 0, "magnetic_order": "ferromagnetic", "kind_of_order_is_decided_in_this_method": false}, "notes_on_the_results": {"notes": ["By Löwdin's projections, Cu1's d orbitals hold 9.35 electrons, and dxy + dx²−y² − (dxz + dyz)/2 − dz² is −0.51, with z along the axis of Vzz; Cu2's d orbitals hold 9.36 electrons, and dxy + dx²−y² − (dxz + dyz)/2 − dz² is −0.49, with z along the axis of Vzz. These counts move charge from anions to cations, so they compare only between sites with like neighbours, and to about 0.03 electron. A positive imbalance makes Vzz more positive, but uneven p orbitals, which aren't counted, often outweigh it.", "The remaining notes are on the crystal's structure and ground state.", "The magnetic order is undecided, since the lowest states are too close to rank with confidence.", "The gap depends on the order: in r²SCAN+U and on the same k-points, another state, with opposed spins and no net moment, has a gap that is 0.20 eV wider.", "The electrons with a U may settle in several states, and this is the lowest that a search found in this cell."]}, "run_times": {"this_property": ["r²SCAN+U single point with electric field gradients (44 atoms, 96 k-points, spin-polarised): 54 s on 16 vCPUs (AMD EPYC).", "r²SCAN+U single point (44 atoms, 96 k-points, spin-polarised): 80 s on 16 vCPUs (AMD EPYC).", "Together these used 36 vCPU-minutes."]}}